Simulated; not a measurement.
{"formula": "Sr3EuRhO6", "space_group": "R-3c", "property": "lattice thermal conductivity", "of": {"temperature_K": 600}, "method": {"name": "the phonons' Boltzmann equation with three-phonon, four-phonon and isotope scattering but none by spins, and wave-like tunnelling between branches, on forces from r²SCAN", "program": "The DFT code, phono3py 4.13 and FourPhonon 1.3, with our own scripts for the force constants", "known_error": "In our test of r²SCAN near 300 K on 7 crystals with such strongly damped phonons, it was typically a factor of 1.4 from the measured value, and mostly too low. None of those was a metal or a magnet, or held hydrogen."}, "notes": ["The crystal is taken as perfectly ordered, and any mixing of its elements on one kind of site, as in a solid solution, would usually lower the conductivity, and greatly if their masses differ widely.", "The conductivity is a mean over directions, for the perfect lattice as it is at 0 K, whether or not that survives to this temperature.", "The force constants were fitted to the forces in 64 randomly displaced supercells, with Born charges found by perturbation theory with PBEsol+U, on the crystal as relaxed in that, with a U of 8.8 eV on Eu.", "The forces are those of the antiferromagnetic state that was calculated, at 0 K. Heat that the spins carry is left out, and so is their scattering of phonons. That scattering would lower the lattice's part, above all where the spins are disordered. In our test at 300 K, MnF₂, MnO and MnTe, and NiO and Fe₂O₃ with a U, came out at 0.7 to 1.4 times their measured conductivities, but Cr₂O₃ at 3.4 times.", "The strongest bonds set the cubic forces' share, which says little of a loosely held atom.", "The carriers' medians are weighted by the heat that each mode carries, and that of the free path needn't be the product of the other two. These medians follow whichever modes still carry the heat, so more scattering can raise them.", "Branches are counted from the lowest at each wavevector.", "The phonons' mesh has 375 wavevectors, and a listed mode's share of the heat is that of all its equivalent wavevectors together. The modes nearest Γ also stand for the longer waves that the mesh misses, so their shares, and those of the lowest frequencies, depend on the mesh.", "Tunnelling between branches is in the conductivity, and is left out of the shares of the heat and of the medians.", "The heat capacity and the diffusivity too are the vibrations' alone.", "Wavevectors q are in the reciprocal axes of the conventional cell.", "The remaining notes are on the crystal's structure and ground state.", "r²SCAN puts Eu's filled 4f levels too high, which narrows the gap of a compound of divalent Eu or closes it, and its volume can be 5% too small. It also binds trivalent Eu too weakly, by about 0.6 eV for each Eu atom beyond its usual error, in our test against measurement.", "Beside the open 4f shell of trivalent Ce, Eu or Yb, the gap in r²SCAN usually opens at the 4f levels, and was 4 to 8 times too narrow in our tests on five oxides.", "r²SCAN can choose the wrong magnetic order, or give one to a crystal that really has none."], "caution": "Some of these results are doubtful; see the notes after them.", "values": {"conductivity_W_per_m_K": 2.3, "conductivity_by_axis_W_per_m_K": {"a": 1.9, "b": 1.9, "c": 3.1}, "isotopically_pure_conductivity_W_per_m_K": 2.3, "conductivity_in_100_nm_grains_W_per_m_K": 2.0, "conductivity_by_axis_within_one_100_nm_grain_W_per_m_K": {"a": 1.7, "b": 1.7, "c": 2.6}, "frequency_below_which_heat_is_carried_in_100_nm_grains_cm-1": {"50%": 74, "90%": 202}, "percent_of_heat_by_the_lowest_three_branches_in_100_nm_grains": 63, "lattice_thermal_diffusivity_mm2_per_s": 0.85, "isochoric_heat_capacity_MJ_per_m3_K": 2.74, "heat_carriers": {"median_free_path_nm": 11, "median_speed_km_per_s": 2.8, "median_lifetime_ps": 3.5, "percent_of_heat_capacity_that_carries_half_the_heat": 0.84}, "frequency_below_which_heat_is_carried_cm-1": {"50%": 64, "90%": 180}, "percent_of_heat_by_frequency_cm-1": {"0 to 50": 36, "50 to 100": 41, "100 to 150": 10, "150 to 200": 5, "200 to 250": 3, "250 to 300": 1, "over 300": 5}, "percent_of_heat_by_branch": {"1": 20, "2": 23, "3": 26, "4": 5, "5": 5, "6": 1, "7 to 66": 20}, "modes_that_carry_the_most_heat": [{"branch": 3, "at": "q = (1/5, 0, 0)", "equivalent_wavevectors": 6, "frequency_cm-1": 41, "speed_km_per_s": 5.1, "lifetime_ps": 9.7, "percent_of_heat": 5.7}, {"branch": 3, "at": "q = (0, 0, 1/5)", "equivalent_wavevectors": 2, "frequency_cm-1": 36, "speed_km_per_s": 6.1, "lifetime_ps": 21, "percent_of_heat": 4.4}, {"branch": 1, "at": "q = (1/5, 0, 0)", "equivalent_wavevectors": 6, "frequency_cm-1": 22, "speed_km_per_s": 2.8, "lifetime_ps": 17, "percent_of_heat": 3.1}, {"branch": 3, "at": "q = (1/5, 0, 1/5)", "equivalent_wavevectors": 6, "frequency_cm-1": 55, "speed_km_per_s": 5.4, "lifetime_ps": 5.6, "percent_of_heat": 3.0}, {"branch": 2, "at": "q = (1/5, 0, 0)", "equivalent_wavevectors": 6, "frequency_cm-1": 25, "speed_km_per_s": 3.2, "lifetime_ps": 13, "percent_of_heat": 2.9}, {"branch": 3, "at": "q = (0, 1/5, 1/5)", "equivalent_wavevectors": 6, "frequency_cm-1": 52, "speed_km_per_s": 5.3, "lifetime_ps": 5.7, "percent_of_heat": 2.9}, {"branch": 2, "at": "q = (0, 1/5, 1/5)", "equivalent_wavevectors": 6, "frequency_cm-1": 32, "speed_km_per_s": 3.2, "lifetime_ps": 13, "percent_of_heat": 2.5}, {"branch": 2, "at": "q = (1/5, 0, 1/5)", "equivalent_wavevectors": 6, "frequency_cm-1": 32, "speed_km_per_s": 3.1, "lifetime_ps": 12, "percent_of_heat": 2.2}], "heat_capacity_weighted_anharmonic_linewidth_percent_of_frequency": 4.3, "cubic_forces_at_classical_thermal_displacements_percent_of_harmonic": 21, "four_phonon_percent_of_heat_carrying_phonons_scattering": 9, "tunnelling_percent_of_conductivity": 21}, "structure": {"cell": {"a": 9.801, "c": 11.447}, "sites": [["Sr", "18e", 0.3695, 0, 0.25], ["Eu", "6a", 0, 0, 0.25], ["Rh", "6b", 0, 0, 0], ["O", "36f", 0.0247, 0.1819, 0.392]], "relaxed_in": "r²SCAN", "starting_structure": "a calculated one from the Materials Project"}, "ground_state": {"method": "r²SCAN", "program": "dft", "energy_above_hull_meV_per_atom": 0, "magnetic_order": "antiferromagnetic"}, "notes_on_the_results": {"notes": ["The conductivity would be 8% higher without four-phonon scattering, and unchanged in the relaxation-time approximation.", "Our own correction for the longest sound waves, which phono3py's mesh samples poorly, gives 10% of the conductivity.", "The grains' walls are taken to scatter every phonon. The conductivity in grains includes 0.50 W/(m K) of tunnelling, which was calculated again with the walls' scattering added to the modes' widths. The values by axis within one grain include tunnelling.", "Tunnelling isn't calculated again for the mean values without four-phonon scattering and with one isotope of each element, but is held at 0.50 W/(m K).", "By the fitted force constants, the lowest optical mode at Γ is 89 cm⁻¹, moving the atoms mostly perpendicular to c, with 69% of its kinetic energy on Eu and 21% on Sr; and the lowest mode of the waves that double the cell, at q = (1/2, 0, 1/2), is 64 cm⁻¹, moving the atoms mostly perpendicular to c, with 41% of its kinetic energy on Sr, 36% on Eu, 13% on O and 10% on Rh. A mode can be low because its atoms are heavy, so these shares needn't show which atom is held most loosely.", "At 600 K its phonons are strongly damped. Heat then also shifts their frequencies, which is left out, and can change the value by a third or more.", "A separate calculation of its harmonic spectrum, by frozen waves, found no imaginary mode at its own wavevectors.", "The remaining notes are on the crystal's structure and ground state.", "Its Eu has a moment of about 6 μB, which marks it as trivalent, or nearly so. The real trivalent ion has no moment in its ground state, since its orbital moment, which is left out here, cancels its spin. r²SCAN also puts its one empty majority-spin 4f level at or just above the Fermi level, which closes any real gap or makes it far too narrow."]}, "run_times": {"this_property": ["Drawing of randomly displaced supercells: 2 s on 4 vCPUs (AMD EPYC).", "r²SCAN single point, 68 runs (spin-polarised): from 68 s (66 atoms, 18 k-points) to 9.0 min (110 atoms, 36 k-points) on 16 vCPUs (AMD EPYC), summing to 3.3 h.", "PBEsol+U single point, 5 runs (22 atoms, spin-polarised): from 16 s (32 k-points) to 62 s (128 k-points) on 4 vCPUs (AMD EPYC), summing to 2.2 min.", "PBEsol+U search for the lowest filling of the orbitals, 2 runs (22 atoms, 3×3×3 k-mesh, spin-polarised, light settings): 30 s to 2.9 min each on 4 vCPUs (AMD EPYC).", "PBEsol+U relaxation (22 atoms, 32 k-points, spin-polarised, 6 steps): 16 s on 16 vCPUs (AMD EPYC).", "PBEsol+U single point with band energies, 3 runs (22 atoms, 128 k-points, spin-polarised): from 31 s (bands at 43 k-points) to 31 s (bands at 37 k-points) on 16 vCPUs (AMD EPYC), summing to 93 s.", "PBEsol+U DFPT permittivity and Born charges with their ground state (22 atoms, 54 k-points, 96-point k-mesh for the field's response in a reduced basis, spin-polarised): 4.9 min on 16 vCPUs (AMD EPYC).", "phono3py and FourPhonon, phonon Boltzmann transport with three-phonon scattering and randomly sampled four-phonon processes, after a fit of force constants to given forces (22 atoms, 375 three-phonon q-points): 6.4 min on 16 vCPUs (AMD EPYC).", "Together these used 56 vCPU-hours."]}}